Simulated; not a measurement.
{"step": "Zn(C2H5)2Cl* → Zn(C2H5)2* + Cl*", "face": "W(110)", "about": "Part of a network of reactions for the thermal atomic layer deposition of W on itself. The slab was cut from the crystal at rev-vdW-DF2's lattice (a = 3.172 Å), and is 6.7 Å thick, with its lowest 50% of atoms held. In rev-vdW-DF2's tests of this slab with Cl, CO and an adatom, a finer k-mesh than the energies' moved an energy of adsorption by up to 0.04 eV (2.1%), a wider cell (where the site was the same) by 0.010 eV (0.5%), and more held layers by 0.02 eV (0.8%), where the percentages are of those energies' mean size.", "method": "Plane-wave PAW DFT in our DFT code. rev-vdW-DF2 made the structures and vibrations, from starts that learned potentials proposed, and r²SCAN+rVV10, optB88-vdW and RPBE are single points on those structures. optB88-vdW is close kin to rev-vdW-DF2, so their agreement shows little, and RPBE has no dispersion, so it binds large fragments too weakly. A star marks what is adsorbed. Each fragment is alone in its cell on a clean face, where a film that grows is crowded and rough. Energies are electronic, with no zero-point energy unless they say so. The slab is W64, with its lowest 32 atoms held, in a cell of 1.14 nm² by 27.5 Å, with a dipole correction. Its k-mesh is 3×3 for structures and 3×3 for energies, which are extrapolated from a Gaussian smearing of 0.2 eV. Each energy had a search for lower electronic states. rev-vdW-DF2's also tested for a magnet, and the other methods have spin only where it found one. Wavenumbers are with the slab held still, so by the reduced mass the stretch of a bond to one of its atoms is too low, by up to about half where that atom is much the lighter. Reactants and products are each at their lowest found, and apart, from runs that aren't among those timed here. For a metal complex that any cycle doses, a whole silane, H2, O2, O3 and N2O, that is only among the forms in which it lands from the gas. Atoms count as bonded within 1.22 times the sum of their covalent radii plus 0.1 Å, and hollows of different stacking aren't told apart.", "search": "The learned potential PET-MAD began 18 scans and 40 guesses with the bonds half made, and refined the lowest, which it also tried at 24 other places. Another learned potential climbed from 32 copies of the lowest tops. DFT tried 1 of the lowest paths, and a lower one may exist. Moves between sites and conformers are taken to be faster than the step. One calculator jumped between all these structures, which is the likely cause of any warning on its trajectory's energy.", "known_errors": ["Against 15 barriers of small molecules on Ru, Rh, Ir and NiAl, derived from measurements (three are those of functionals that match molecular beams, one of them RPBE), the mean absolute error was 0.41 eV (46% of the mean size) in rev-vdW-DF2, 0.50 (55%) in r²SCAN+rVV10, 0.35 (39%) in optB88-vdW and 0.16 (18%) in RPBE. On average rev-vdW-DF2 put the 7 from the gas 0.56 eV (77%) too low, the 5 splittings on the surface 0.29 eV (31%) too low and the 3 recombinations 0.28 eV (22%) too high. In rev-vdW-DF2, 29 differences between them of over 0.2 eV (0.87 on average) were 58% off, and 86% had the right sign. So rev-vdW-DF2 missed our pass mark (0.2 eV and 25%, with differences under 50% off and 85% right in sign). RPBE met it. Trends between faces are barely tested. No measured case had a halogen, a precursor or a large ligand, or was on Mo or a silicide.", "In all 26 whole reactions that were checked against tabulated enthalpies (of metal halides, carbonyls and RuO₄), all four methods put the way from the gaseous precursor to the film too far uphill, by a mean 1.6 to 1.9 eV a molecule (47% to 57% of the mean size). Their spread doesn't show this error, and how it's shared among the steps is unknown.", "A random 162 steps were searched again on PET-MAD alone, about three times as hard and from another seed. In rev-vdW-DF2 its top was over 0.1 eV lower (about 14% of a typical barrier) in 24, and that much higher in 11. Only 10 of the lower ones were converged saddles that lead to the products, and those were at most 0.5 eV lower.", "As a test of the program alone, VASP made r²SCAN+rVV10 single points on the same structures for 1099 steps of smaller fragments without spin. Its barriers differed from our DFT code's by a mean 0.004 eV (0.6% of their mean size), and by at most 0.03."], "outcome": "On the lowest proposed path DFT found no saddle, and its start relaxed straight to the products. The top is no stationary point: DFT relaxed it with its reacting coordinates held where PET-MAD's path was highest, and with springs on any other bond within the adsorbate that was about to part. Its distances from the slab were held too, as a first relaxation slid away from that point or was otherwise unsound.", "top_above_the_reactants_eV": {"rev-vdW-DF2": -0.04, "r²SCAN+rVV10": 0.0, "optB88-vdW": -0.05, "RPBE": -0.05, "range": "0.05 eV, of values near zero (0.05 eV without RPBE)"}, "reaction_energy_eV": {"rev-vdW-DF2": -1.68, "r²SCAN+rVV10": -1.95, "optB88-vdW": -1.56, "RPBE": -1.23, "range": "0.72 eV, 45% of their mean size (0.39 eV without RPBE)", "signs": "agree"}, "rates": {"about": "By transition-state theory, at kT/h over the highest in free energy of the top and the two sides, with no tunnelling, diffusion or count of equivalent paths. Where two fragments meet, a constant is per site, and is to be multiplied by both coverages. The adsorbate's atoms vibrate harmonically on a rigid slab, with imaginary modes and those under 50 cm⁻¹ raised to that, which understates the entropy of what is loosely bound.", "°C": [200, 300, 400], "forward": {"rev-vdW-DF2_zero_point_change_to_the_top_eV": -0.02, "rev-vdW-DF2_prefactor_over_the_top_at_300_°C_per_s": "1.7e+12", "log10_rate_constant_per_s": {"rev-vdW-DF2": [12.8, 12.7, 12.7], "r²SCAN+rVV10": [12.5, 12.4, 12.4], "optB88-vdW": [13.0, 12.9, 12.8], "RPBE": [13.0, 12.9, 12.8], "range": [0.5, 0.5, 0.4], "range_without_RPBE": [0.5, 0.5, 0.4]}}, "backward": {"rev-vdW-DF2_zero_point_change_to_the_top_eV": -0.01, "rev-vdW-DF2_prefactor_over_the_top_at_300_°C_per_s": "2.2e+13", "log10_rate_constant_per_s": {"rev-vdW-DF2": [-4.1, -1.0, 1.1], "r²SCAN+rVV10": [-7.3, -3.7, -1.1], "optB88-vdW": [-2.6, 0.2, 2.2], "RPBE": [0.8, 3.1, 4.6], "range": [8.1, 6.8, 5.7], "range_without_RPBE": [4.7, 3.9, 3.3]}}}, "in_rev-vdW-DF2": {"apart": {"Zn(C2H5)2Cl*": "C to 1 W; Cl to 1 W", "Zn(C2H5)2*": "Zn to 4 W; C to 1 W", "Cl*": "Cl to 3 W"}, "along_the_path": {"top": {"eV_against_the_top_on_the_structures_mesh": 0.0, "parting_Zn1–Cl16_Å": 2.57, "bonded": "Cl to 1 W"}, "after": {"eV_against_the_top_on_the_structures_mesh": -0.66, "parting_Zn1–Cl16_Å": 3.35, "bonded": "Zn to 1 W; C to 1 W; Cl to 3 W"}}, "at_the_top": {"bonds_to_the_slab_Å": {"Cl16–W(s)": [2.41]}, "own_bonds_Å": {"Zn1–C2": 1.96, "C2–C5": 1.53, "Zn1–C9": 1.99, "C9–C12": 1.53, "Zn1–Cl16": 2.57}, "bader_charge_e": -0.58, "bader_charges_e": {"Zn1": 0.76, "C2": -0.27, "C5": 0.04, "C9": -0.35, "C12": 0.03, "Cl16": -0.59}, "work_function_eV": {"clean": 5.02, "with_it": 4.81}, "d_band_centre_of_the_bonded_atoms_when_clean_eV": 0.0, "largest_move_of_a_slab_atom_Å": 0.12, "wavenumbers_cm-1": "32i 10 27 36 46 67 76 81 119 125 145 200 212 241 251 275 463 539 603 704 753 853 909 939 994 1000 1039 1155 1160 1217 1350 1365 1366 1404 1424 1435 1445 1452 2572 2750 2871 2916 2924 2957 2962 2972 2995 2999", "structure_Å": "Zn1 0.00 0.00 3.82; C2 -0.27 1.33 5.24; H3 -0.49 0.75 6.15; H4 -1.20 1.86 4.99; C5 0.87 2.31 5.49; H6 1.07 2.94 4.61; H7 0.63 3.00 6.33; H8 1.81 1.80 5.75; C9 -0.22 -1.69 2.79; H10 -1.04 -1.38 2.07; H11 0.76 -1.80 2.26; C12 -0.62 -2.94 3.56; H13 0.16 -3.22 4.28; H14 -0.78 -3.82 2.90; H15 -1.55 -2.78 4.12; Cl16 2.02 0.91 2.51; W(s) 1.69 0.94 0.12"}}, "notes": ["In rev-vdW-DF2, optB88-vdW, RPBE the top lies below the reactants or the products, so the barrier is only the rise to the higher of those."], "run_times": ["a search for a fragment's poses with the learned potential PET-MAD (80 atoms): 1,014 s on 16 vCPUs (Intel Xeon).", "a search for a step's saddles with the learned potential PET-MAD (80 atoms): 1,510 s on 16 vCPUs (Intel Xeon).", "rev-vdW-DF2 search for a saddle and its ends in our DFT code, with the learned potential PET-MAD choosing the steps, 2 runs (80 atoms): 4,728 to 11,079 s each on 16 vCPUs (AMD EPYC, Intel Xeon).", "rev-vdW-DF2 relaxation of a slab in our DFT code (64 atoms): 78 s on 16 vCPUs (Intel Xeon).", "rev-vdW-DF2 single point on a slab in our DFT code, with a search for lower electronic states, 3 runs (64 to 80 atoms): 57 to 698 s each on 16 vCPUs (AMD EPYC, Intel Xeon).", "r²SCAN+rVV10 single point on a slab in our DFT code, with a search for lower electronic states, 2 runs (64 to 80 atoms): 232 to 442 s each on 16 vCPUs (Intel Xeon).", "optB88-vdW single point on a slab in our DFT code, with a search for lower electronic states, 2 runs (64 to 80 atoms): 48 to 149 s each on 16 vCPUs (AMD EPYC, Intel Xeon).", "RPBE single point on a slab in our DFT code, with a search for lower electronic states, 2 runs (64 to 80 atoms): 58 to 260 s each on 16 vCPUs (Intel Xeon).", "searches for saddles and their ends with a learned potential, and not DFT (80 atoms): 26 s on one shared H100.", "rev-vdW-DF2 relaxation of a held top in our DFT code, with the learned potential PET-MAD choosing the steps, 2 runs (80 atoms): 146 to 405 s each on 16 vCPUs (Intel Xeon).", "rev-vdW-DF2 force constants of an adsorbate by finite differences in our DFT code, 3 runs (80 atoms): 1,305 to 2,131 s each on 16 vCPUs (Intel Xeon)."]}